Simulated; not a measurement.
{"formula": "Na2Cu(CO3)(PO4)", "space_group": "P2_1/m", "property": "effective masses", "method": {"name": "r²SCAN without spin–orbit coupling or phonons, as the bare bands' conductivity masses, averaged over each edge's carriers at 300 K", "program": "The DFT code and BoltzTraP2 26.3.1"}, "notes": ["A carrier's mass is the harmonic mean over directions.", "The distance to the next band is the least at one k-point, among the states within 0.1 eV of the edge.", "The moments are held in their order, which a real crystal may have lost at 300 K. Another order, even of nearly the same energy, can halve or double a heavy mass.", "Values are capped at 50 mₑ. A heavier mass is only rough, and the interpolation's noise can make it far too light.", "The remaining notes are on the crystal's structure and ground state.", "r²SCAN can choose the wrong magnetic order, or give one to a crystal that really has none."], "caution": "Some of these results are doubtful; see the notes after them.", "structure": {"cell": {"a": 5.103, "b": 6.376, "c": 8.891, "beta": 91.3}, "sites": [["Na", "4f", 0.2398, 0.0111, 0.2586], ["Cu", "2e", 0.2134, 0.25, 0.8544], ["C", "2e", 0.2737, 0.25, 0.5806], ["P", "2e", 0.7112, 0.25, 0.0748], ["O", "2e", 0.0455, 0.25, 0.6408], ["O", "2e", 0.3088, 0.25, 0.4431], ["O", "2e", 0.408, 0.25, 0.0516], ["O", "2e", 0.465, 0.25, 0.6799], ["O", "2e", 0.839, 0.25, 0.9205], ["O", "4f", 0.2032, 0.5586, 0.8305]], "relaxed_in": "r²SCAN", "starting_structure": "a calculated one from the Materials Project"}, "values": {"electron_mass_mₑ": 8.5, "electron_masses_by_direction_mₑ": {"along b": 4.1, "along a": 9.4, "normal to the ab plane": "over 50"}, "electron_density_of_states_mass_mₑ": 9.5, "effective_density_of_conduction_states_at_300_K_per_cm3": 7.3e+20, "distance_to_the_next_conduction_band_of_its_spin_eV": 0.02, "hole_mass_mₑ": 11, "hole_masses_by_direction_mₑ": {"along b": 5.2, "at 3° from a": 18, "at 3° from the normal to the ab plane": "over 50"}, "hole_density_of_states_mass_mₑ": 15, "effective_density_of_valence_states_at_300_K_per_cm3": 1.5e+21, "distance_to_the_next_valence_band_of_its_spin_eV": 0.0}, "ground_state": {"method": "r²SCAN", "program": "dft", "energy_above_hull_meV_per_atom": 7, "magnetic_order": "antiferromagnetic"}, "notes_on_the_results": {"notes": ["Electrons: 4.14 mₑ along b, 9.45 along a and 180 normal to the ab plane, with a harmonic mean of 8.51. Their density-of-states mass, with all bands and valleys, is 9.49 mₑ. At the edge's own wavevector, the next band of its spin lies 0.10 eV higher. Among the states within 0.1 eV of the edge, that vertical distance falls to about 0.02 eV.", "Holes: 5.15 mₑ along b, 18.3 at 3° from a and 59 at 3° from the normal to the ab plane, with a harmonic mean of 11.3. Their density-of-states mass, with all bands and valleys, is 15.3 mₑ. At the edge's own wavevector, the next band of its spin lies 0.02 eV lower. Among the states within 0.1 eV of the edge, that vertical distance falls to zero.", "The gap of these bands, 1.25 eV, is well under HSE06's, 2.30, but HSE06 can overstate the gaps of such compounds, so either may be the nearer.", "The magnetic cell is twice as large as the crystal's primitive cell. That folds the bands, so the next band can be the same one, brought from another wavevector.", "The remaining notes are on the crystal's structure and ground state.", "Without a U, the gap in r²SCAN of a compound with moments on an open d shell can be several times too narrow."], "on_the_method": {"known_error": "We have no test on magnets or on bands as narrow as its electrons' and holes', whose masses depend strongly on the functional, and whose real carriers often hop as small polarons."}}, "run_times": {"this_property": ["r²SCAN single point with band energies, 8 runs (48 atoms, 60 k-points, spin-polarised): from 60 s (bands at 2 k-points) to 6.3 min (bands at 160 k-points) on 16 vCPUs (Intel Xeon), summing to 31 min.", "BoltzTraP2, band interpolation and Boltzmann transport (48 atoms, 26 bands, 559 irreducible k-points): 12 s on 4 vCPUs (AMD EPYC).", "Together these used 8.2 vCPU-hours."]}}